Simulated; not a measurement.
{"formula": "BaWO4", "space_group": "I4_1/a", "property": "how the gap and the moments change with volume and pressure", "method": {"name": "a calculation under pressure, starting from the crystal as relaxed in PBE", "program": "our DFT code", "run_in": "PBE", "as_run": ["Our DFT code calculated the response to pressure, in PBE."], "in_general": "The crystal is held at 2% less and more volume, or 1% if its gap is narrow, with its shape and atoms relaxed, in the ground state's own method and magnetic order. The gap is that method's own, and not a hybrid's. No slope counts where the two sides differ widely, as when another band edge or spin state takes over. Our DFT code or VASP gives each cell's forces, stress, moments and levels. Our DFT code relaxes the atoms, and our own scripts do so for VASP, whose stress they correct for its cutoff. They also choose the cells and take differences."}, "notes": ["Our DFT code calculated the response to pressure, in PBE."], "values": {"gap's_slope_with_the_logarithm_of_the_volume_in_eV": 0.12, "gap's_slope_with_pressure_in_meV_per_GPa": -2.2, "least_direct_gap's_slope_with_the_logarithm_of_the_volume_in_eV": -0.26, "growth_of_the_moments_for_1%_more_volume_in_%": null, "bulk_modulus_under_hydrostatic_pressure_in_GPa": 55}, "structure": {"origin_choice": 2, "cell": {"a": 5.689, "c": 12.867}, "sites": [["Ba", "4a", 0, 0.25, 0.125], ["W", "4b", 0, 0.25, 0.625], ["O", "16f", 0.1213, 0.0175, 0.7028]], "relaxed_in": "PBE", "starting_structure": "a calculated one from the Materials Project"}, "notes_on_the_results": {"notes": ["Under pressure: with 2% less and more volume (steps of 0.02 in ln V), and the shape and atoms relaxed, the pressure changes by +1.15 and −1.04 GPa, which is a bulk modulus of 54.9 GPa. Each 1% of volume changes a by 0.29% and c by 0.42%.", "The PBE gap changes by −3 meV when squeezed and by +2 meV when stretched, so dE/d ln V is 0.12 eV and dE/dP is −2.2 meV per GPa.", "The least direct gap changes by +5 meV when squeezed and by −5 meV when stretched, so its dE/d ln V is −0.26 eV and its dE/dP is 4.8 meV per GPa."]}, "run_times": {"this_calculation": ["Our DFT code, PBE relaxation in a fixed cell, 5 runs (12 atoms, 200 k-points): from 3 s (1 step) to 22 s (5 steps) on 16 vCPUs (Intel Xeon), summing to 53 s.", "Our DFT code, PBE single point with band energies, 3 runs (12 atoms, 4×4×4 k-mesh): from 12 s (bands at 44 k-points) to 16 s (bands at 37 k-points) on 4 vCPUs (Intel Xeon), summing to 40 s.", "Together these used 17 vCPU-minutes."]}}